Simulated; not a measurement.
{"formula": "Sr5InAl2", "space_group": "I4/mcm", "property": "relaxed structure and formation energy", "method": {"name": "r²SCAN", "program": "dft", "known_error": "On alloys and other crystals with few anions or none in our tests, it missed measured formation enthalpies by 0.05 eV per atom and volumes by 1.5% on average. Its competing phases and elements may have used any of our builds. Put on one zero, their energies agreed within 0.13 meV per atom in nine of ten, but about one magnetic run in fifty ended in another state."}, "notes": ["A learned potential took the relaxation's first steps, and DFT finished it. No distortion of lower symmetry was looked for, except any that an order of spins or orbitals brings, so the crystal may be unstable against one.", "The hull is built from a list of measured and predicted phases of these elements, in the same method. Most of those were relaxed by a learned potential and then loosely by DFT, which in a few left the potential's cell as it was.", "The states at the Fermi level are averaged over about 0.1 eV.", "A label such as Sr1 counts that element's sites, in the structure's order.", "The formation energy is relative to fcc Sr (ferromagnetic in r²SCAN, unlike the real metal; the moments lower that metal by about 8 meV per Sr atom), tetragonal In and fcc Al.", "Our list of phases has no other structure of this formula, so none was compared."], "caution": "Some of these results are doubtful; see the notes after them.", "values": {"formation_energy_eV_per_atom": -0.28, "energy_above_hull_meV_per_atom": 23, "cohesive_energy_eV_per_atom": 2.6, "band_gap_eV": 0.0, "states_at_fermi_level_per_eV_per_atom": 0.6, "unenhanced_sommerfeld_coefficient_mJ_per_K2_per_mol_of_atoms": 1.4, "density_g_per_cm3": 3.28, "volume_Å3_per_atom": 38.35, "magnetic_order": "ferromagnetic", "kind_of_order_is_decided_in_this_method": false, "net_moment_μB_per_formula_unit": 0.42, "dimensions_of_bonding": 3, "is_polar": false, "nearest_neighbours_Å": {"Al–Al": 2.54, "Sr–Al": 3.45, "Sr–In": 3.63}, "neighbours": {"Sr1": "4 Al at 3.53 Å, 8 Sr at 3.96 Å and 2 In at 4.13 Å", "Sr2": "3 Al (2 at 3.45 and 1 at 3.56 Å), 2 In at 3.63 Å and 4 Sr (1 at 3.94, 2 at 3.96 and 1 at 4.34 Å)", "In": "10 Sr (8 at 3.63 and 2 at 4.13 Å)", "Al": "1 Al at 2.54 Å and 8 Sr (4 at 3.45, 2 at 3.53 and 2 at 3.56 Å)"}, "lowest_mixture_of_other_formulas": [{"formula": "Sr8Al7", "space_group": "P2_13", "share_of_atoms": 0.536, "formation_energy_eV_per_atom": -0.244, "structure_is_from": "the Materials Project"}, {"formula": "Sr28In11", "space_group": "Imm2", "share_of_atoms": 0.443, "formation_energy_eV_per_atom": -0.388, "structure_is_from": "the Materials Project"}, {"formula": "Sr", "share_of_atoms": 0.021}], "energy_above_that_mixture_meV_per_atom": 23}, "structure": {"cell": {"a": 8.619, "c": 16.52}, "sites": [["Sr", "4c", 0, 0, 0], ["Sr", "16l", 0.1781, 0.6781, 0.1433], ["In", "4a", 0, 0, 0.25], ["Al", "8h", 0.3957, 0.8957, 0]], "relaxed_in": "r²SCAN", "before_relaxation": {"source": "a calculated one from the Alexandria database", "space_group": "I4/mcm", "cell": {"a": 8.617, "c": 16.466}, "sites": [["Sr", "4c", 0, 0, 0], ["Sr", "16l", 0.1777, 0.6777, 0.143], ["In", "4a", 0, 0, 0.25], ["Al", "8h", 0.3944, 0.8944, 0]]}}, "notes_on_the_results": {"notes": ["A rougher run with slight opposed spins ended close enough in energy to parallel spins that those may not be the lowest, so the kind of order isn't decided.", "The relaxed crystal is itself among the listed phases, one from Alexandria.", "DFT often gives a metal weak moments that the real one lacks, so this one's may not be real."]}, "run_times": {"relaxation_and_ground_state": ["The learned potential PET-MAD, first guess at the structure, which DFT may not use (16 atoms): 12 s on 4 vCPUs (AMD EPYC).", "r²SCAN single point, 3 runs (16 atoms): from 12 s (75 k-points, light settings) to 26 s (4×4×4 k-mesh, spin-polarised, light settings) on 4 vCPUs (AMD EPYC), summing to 61 s.", "r²SCAN single point, 7 runs (spin-polarised, light settings): from 11 s (16 atoms, 75 k-points) to 59 s (32 atoms, 32 k-points) on 16 vCPUs, summing to 3.9 min.", "r²SCAN relaxation, 4 runs (16 atoms): from 11 s (147 k-points, 2 steps) to 31 s (75 k-points, spin-polarised, 5 steps) on 16 vCPUs (AMD EPYC), summing to 78 s.", "r²SCAN single point with band energies (16 atoms, 147 k-points, bands at 61 k-points, spin-polarised): 41 s on 16 vCPUs (AMD EPYC).", "Together these used 98 vCPU-minutes."]}}